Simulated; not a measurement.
{"formula": "KAgHfTe2Se", "space_group": "P2_1/m", "property": "point defect", "of": {"defect": "Ni on Hf's site"}, "method": {"name": "r²SCAN+rVV10 supercell at one k-point, searched from several starting structures in PBEsol, corrected for its size, and set against HSE06's band edges", "program": "VASP 6.6.1, with our DFT code for the band edges and the permittivity, and pydefect 0.10.1 for the correction", "known_error": "Twenty-nine levels of Ti to Cu, nearly all in tetrahedral semiconductors, were 0.2 eV from measured ones on average, but both in gaps of over 3.5 eV were 0.8 too high; formation energies were 0.5 eV off for Schottky and Frenkel pairs, nearly all in halides, and a like calculation of neutral oxygen vacancies was 0.8 eV off."}, "notes": ["Where Ni has a partly filled d or f shell, its levels are less sure, since r²SCAN misplaces such a shell.", "The remaining notes are on the crystal's structure and ground state.", "r²SCAN+rVV10 puts Cu's and Ag's filled d levels too high, so such a compound's gap is typically 0.6 to 1.1 eV too narrow, and can close."], "caution": "Some of these results are doubtful; see the notes after them.", "values": {"host_band_gap_eV": 0.62, "stable_charges": [0, -1, -2], "further_charges_may_be_stable": true, "transition_levels": [{"charges": "0/-1", "above_valence_band_eV": null, "below_conduction_band_eV": null}, {"charges": "-1/-2", "above_valence_band_eV": 0.28, "below_conduction_band_eV": 0.34}], "formation_energy_with_fermi_level_at_valence_band_top_eV": {"0": null, "-1": 1.51, "-2": 1.79, "-3": 2.91, "-4": 3.97}, "formation_energy_with_fermi_level_in_mid_gap_eV": 1.17, "growth_for_these_energies": {"favours_the_defect": "most", "chemical_potentials_from_elements_at_0_K_eV": {"Ni": -0.14, "Hf": -2.79}, "in_equilibrium_with": ["solid NiTe₂ from the Materials Project", "solid KAg₃Te₂ from the Materials Project", "solid K₂HfSe₃ from OQMD"]}, "unpaired_electrons": {"-1": 3, "-2": 2}, "capture_of_a_carrier": {"charge_before": -1, "captures": "electron", "zero_phonon_line_eV": 0.34, "relaxation_energy_eV": 0.17, "mean_phonon_energy_meV": 13, "huang_rhys_factor": 12.4, "classical_barrier_to_nonradiative_capture_eV": 0.05, "emission_peak_if_radiative_eV": null, "emission_width_at_300_K_eV": null}}, "structure": {"cell": {"a": 8.557, "b": 4.096, "c": 10.297, "beta": 109.94}, "sites": [["K", "2e", 0.2404, 0.25, 0.2254], ["Ag", "2e", 0.4261, 0.25, 0.8989], ["Hf", "2e", 0.8219, 0.25, 0.3454], ["Te", "2e", 0.4067, 0.25, 0.6268], ["Te", "2e", 0.7803, 0.25, 0.0597], ["Se", "2e", 0.9594, 0.25, 0.627]], "relaxed_in": "r²SCAN+rVV10", "starting_structure": "a calculated one from the Open Quantum Materials Database"}, "ground_state": {"method": "r²SCAN+rVV10", "program": "our DFT code", "energy_above_hull_meV_per_atom": 0, "magnetic_order": "none"}, "notes_on_the_results": {"notes": ["Charges from +2 to −4 were calculated, in a supercell of 48 atoms whose images lie 10.9 Å apart. There, at one mean-value k-point, away from Γ, VASP relaxed 35 defect structures with PBEsol, and then, with r²SCAN+rVV10, the best at each charge that the defect held. A relaxation stops, often at its first step in the second functional, once it is predicted to gain under 4 meV more in the first or 8 meV in the second, and that gain is counted. One that runs out of steps may have up to 50 meV left. The size correction (after Kumagai and Oba) uses a static permittivity of 9 to 25 by axis, from our DFT code's perturbation theory with r²SCAN. That functional gives this crystal a direct gap of only 0.35 eV, so the permittivity is a rough one, from a coarse k-mesh that avoids the points of high symmetry.", "Aligned by the mean electrostatic potential, HSE06's valence-band top lies 0.20 eV below r²SCAN+rVV10's, and its conduction-band bottom 0.16 eV above r²SCAN+rVV10's, whose gap is 0.27 eV with the supercell's settings. These values leave out spin–orbit coupling, which narrows the ground state's gap by 0.04 eV. Unless it is said below, a deep level stays put while those edges move, so its depth changes by that edge's shift.", "The level (0/−1) isn't given: a further hole may well be held like the one before it, but this method can't show how deeply. It isn't known whether the defect can turn positive.", "At a charge of −2, with two unpaired electrons and 76% of the atoms' spin on one Ni, it has 3 Se at 2.52 to 2.81 Å and 3 Te at 2.77 to 2.88 Å, where Hf had 3 Se at 2.73 Å and 3 Te at 2.84 to 2.91 Å. At a charge of −1, with three unpaired electrons and 55% of the atoms' spin on one Ni, it has 3 Se at 2.53 to 2.74 Å and 3 Te at 2.73 to 2.87 Å, where Hf had 3 Se at 2.73 Å and 3 Te at 2.84 to 2.91 Å.", "At a charge of −1 the defect can capture an electron from the conduction-band bottom, which frees 0.34 eV. The atoms then move, by 3.0 amu^½ Å in mass-weighted distance, and give 0.17 eV to phonons, so the emission peaks at 0.17 eV. Of that relaxation, 0.07 eV is the correction for the cell's size, mostly for the ions' polarisation beyond it. The motion and its forces are only those within the cell. By the forces that set off that motion, the phonons' mean energy is 13 meV, and so the Huang–Rhys factor is 12. That makes the band 0.11 eV wide at half its height in the cold, and 0.22 eV at 300 K. The two states' parabolas cross 0.05 eV up, which is the classical barrier to capture without light. Any error in HSE06's gap passes into these energies. Stiff modes rule the phonons' mean energy, so the Huang–Rhys factor is a lower bound. This isn't the light of a transition within Ni's own d or f shells, which wasn't calculated. By these energies so much of what the capture frees goes to phonons that it would hardly give light, so its peak and width are only for information. In our tests in GaN, this method's emission peaks were 0.15 to 0.9 eV too low.", "These further numbers aren't settled. By r²SCAN+rVV10's own states, at +2, +1, 0, −1, −2, −3 and −4, (0/−1) lies 0.16 eV inside the valence band.", "These numbers aren't settled, and are only for information. With the Fermi level at the valence-band top, the formation energy came out at 1.48 eV or less at a charge of 0. A bound isn't a run's energy, but that of the next charge with a weakly bound carrier added.", "With the Fermi level at the valence-band top, the formation energy is 2.92 eV at a charge of +2 and 2.02 eV at +1. By these runs those charges are never stable, and in a larger cell the defect may not keep them.", "The size correction reaches 2.0 eV, so the energy at a charge of −4 is less sure. Only the nearest neighbours are listed, so longer bonds may be left out."]}, "run_times": {"this_property": ["Our DFT code, r²SCAN single point, 2 runs (12 atoms): 18 s (32 k-points) and 43 s (120 k-points) on 4 vCPUs (Intel Xeon).", "Our DFT code, r²SCAN single point with band energies, 2 runs (12 atoms, 72 k-points): 15 s (bands at 120 k-points) and 21 s (bands at 37 k-points) on 16 vCPUs.", "Our DFT code, r²SCAN single point with band energies (12 atoms, 70 k-points, bands at 4 k-points): 27 s on 4 vCPUs (Intel Xeon).", "Our DFT code, HSE06 single point with band energies, 2 runs (12 atoms, 48 k-points): 6.0 min (bands at 3 k-points) and 6.5 min (bands at 5 k-points) on 16 vCPUs (Intel Xeon).", "Our DFT code, HSE06 single point (12 atoms, 48 k-points): 2.9 min on 16 vCPUs (Intel Xeon).", "Our DFT code, r²SCAN DFPT permittivity and Born charges with their ground state (12 atoms, 30 k-points): 5.8 min on 16 vCPUs (Intel Xeon).", "Our DFT code, r²SCAN DFPT Γ-point phonons with their ground state (12 atoms, 30 k-points): 23 min on 16 vCPUs (Intel Xeon).", "pydefect, finite-size charge corrections, 39 runs: 2 to 4 s each on 4 vCPUs, summing to 98 s.", "Its runs, timed or not, include those on the perfect crystal, and any on an element, but not those behind its hull of competing phases."]}}